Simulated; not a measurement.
{"formula": "Cs2Co3F8", "space_group": "C2/m", "property": "refractive index and optical absorption", "method": {"name": "r²SCAN+U by independent particles, moved to HSE06's gap, without excitons, local fields, phonons or spin–orbit coupling", "program": "dft", "known_error": "We have no test on magnets, and in our tests on 54 other crystals with direct gaps over 1.2 eV, it missed the refractive index measured below the gap by 3% on average."}, "notes": ["In a magnet one shift for all transitions is crude, and those within an ion's own shell, which colour many such crystals, are missing.", "The onsets share the error of HSE06's gap. In our tests on 44 magnetic insulators of 3d metals, HSE06 missed the measured gap, mostly an edge of absorption, by 0.7 eV on average, and was usually too wide.", "Coordinates of k are in the reciprocal axes of the conventional cell.", "The remaining notes are on the crystal's structure and ground state.", "In our tests on five chlorides and bromides, the gap in r²SCAN with a U was up to 1.5 eV too narrow. We have tested no fluoride, whose gap may be several eV too narrow.", "r²SCAN+U can choose the wrong magnetic order, or give one to a crystal that really has none."], "caution": "Some of these results are doubtful; see the notes after them.", "values": {"refractive_index_at_long_wavelengths": 1.49, "electronic_permittivity": 2.23, "refractive_index_at_589_nm": 1.5, "refractive_index_at_589_nm_by_polarisation": {"nearly perpendicular to the bc plane": 1.5, "at 7° from c": 1.5, "along b": 1.51}, "birefringence_at_long_wavelengths": 0.013, "birefringence_at_589_nm": 0.013, "abbe_number": 72, "onset_of_direct_absorption_at_1_per_μm_eV": 5.32, "onset_above_band_gap_eV": 0.62, "onset_of_direct_absorption_at_10_per_μm_eV": 8.29, "direct_absorption_at_589_nm_per_μm": 0, "efficiency_of_an_ideal_solar_cell_0.5_μm_thick_by_direct_absorption_percent": 0.0}, "structure": {"cell": {"a": 13.778, "b": 6.407, "c": 5.502, "beta": 107.98}, "sites": [["Cs", "4i", 0.2757, 0, 0.8171], ["Co", "2a", 0, 0, 0], ["Co", "4h", 0, 0.254, 0.5], ["F", "4i", 0.0812, 0, 0.4], ["F", "4i", 0.4074, 0, 0.5128], ["F", "8j", 0.0786, 0.2179, 0.8746]], "relaxed_in": "r²SCAN+U (U = 2.3 eV on Co)", "starting_structure": "a calculated one from the Alexandria database"}, "ground_state": {"method": "r²SCAN+U", "program": "dft", "energy_above_hull_meV_per_atom": 44, "magnetic_order": "ferromagnetic", "kind_of_order_is_decided_in_this_method": false}, "notes_on_the_results": {"notes": ["Every transition is moved up by 1.18 eV, which makes the least direct gap 4.87 eV, as in HSE06. The band gap in HSE06 is 4.70 eV, and without a phonon or the flip of a spin nothing is absorbed between the two.", "The transition across r²SCAN+U's least direct gap, at the zone-boundary point k = (0, 0, 0.5), is forbidden or nearly so: its Kane energy 2|p|²/m is under 0.01 eV. No transition at that point up to 3.0 eV higher has a mean Kane energy of 1 eV.", "Direct absorption that is under 1 per μm, but can still matter in a thick piece, begins at the least direct gap of 4.87 eV.", "Some polarisation reaches 1 per μm at 5.22 eV, but from 5.68 to 6.13 eV none does, and only at 7.24 eV do they all. The first polarisation lies along b and the last nearly perpendicular to the bc plane, 90° apart. In between, the strongest absorption falls back to 0.20 per μm, at 5.73 eV.", "Up to 12 eV, the mean ε₂, smoothed by 0.1 eV, has a peak of 1.8 at 10.5 eV.", "A weaker band lies below the main absorption, and the onset at 1 per μm may be either's.", "The remaining notes are on the crystal's structure and ground state.", "The magnetic order is undecided, since the lowest states are too close to rank with confidence."]}, "run_times": {"this_property": ["HSE06 single point with band energies (13 atoms, 30 k-points, bands at 5 k-points, spin-polarised): 46 s on 16 vCPUs (Intel Xeon).", "r²SCAN+U single point with independent-particle optics (13 atoms, 216 k-points, 129 bands, k·p interpolation between the k-points, spin-polarised): 87 s on 16 vCPUs (Intel Xeon).", "r²SCAN+U single point with independent-particle optics (13 atoms, 216 k-points, 1 k-point for the optics, 41 empty bands, spin-polarised): 44 s on 16 vCPUs (Intel Xeon).", "Together these used 47 vCPU-minutes."]}}